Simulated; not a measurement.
{"material": "GaN with Sc on 50% of the cation sites, as a (0001) film at -2% biaxial strain", "series": ["GaN with n Sc on cation sites, in a cell of 48 formula units, as a film at -2% strain: the number n changes", "GaN with 24 Sc on cation sites, in a cell of 48 formula units, as a film: the strain changes"], "method": "Plane-wave PAW DFT in our DFT code, with static nuclei, in a neutral periodic cell of 48 formula units, Ga24Sc24N48. Structures were searched with the learned potential PET-MAD, which also proposed the steps, and relaxed on r²SCAN+rVV10's forces at the k-point (¼, ¼, ¼). Values in r²SCAN, PBEsol and LDA are each relaxed again in that functional, on its own lattice, and HSE06's are single points on the r²SCAN+rVV10 structures. Energies, gaps and charges are taken on four k-points that include Γ, after a search for lower electronic states, which also tries spin in the main method, and in the others if the gap is narrow. A gap is between the last filled and the first empty level there, a defect's included. The smooth cutoff is centred at 570 eV, or 510 eV in HSE06. The film is a bulk cell with no surfaces, whose plane is held at this strain from the same composition's stress-free wurtzite phase (positive is tensile). Its height is free. The cations are in one fixed quasi-random arrangement. Coordinations are Hoppe's effective ones, with their weighted bond lengths. The dopants' and vacancies' sites aren't searched again in the reversed state, so it can differ in energy. Uniform reversal is a climbing elastic band on which the columns of atoms along c are held in step. The atoms are otherwise free. A barrier is its top over the starting state. That top wasn't tested for a second unstable direction, so a lower way may lie beside it. The polarisation is half the charge that a reversal moves along c, by Berry phases. Those phases, and the images' and the reversed state's energies, are at (¼, ¼, ¼). The steepest slope is the field along c at which the band's own path would run downhill throughout. Nothing is relaxed in a field, so it only estimates the intrinsic coercive field. Real films switch by nuclei and moving walls, at lower fields. The free path holds no atoms, and its barrier depends on the cell's size. It was searched with PET-MAD, on which its way between the saddles rests. The other methods have only the saddle that is highest in the main one.", "known_errors": ["The checks against measurements give mean differences, for r²SCAN+rVV10 unless another method is named. Our marks were set beforehand. A value's is in brackets, and changes between compositions or stresses have to be within 50% of their size, with 80% going the right way.", "The polarisation, against the remanent one of AlScN, AlBN, AlYN, AlGdN, GaScN and ZnMgO films: 7% off on 15 values (mark 10%); the changes are 37% off; 6 of 6 go the right way. This met our marks.", "The steepest slope of a uniform reversal's energy against its polarisation, in stress-free cells, against alloy films' coercive fields: 4.0 times as large on 9 values (mark 50%). This missed our marks. In clamped AlScN it's 6 times. Films switch by nuclei and moving walls.", "That slope's relative changes, against those of coercive fields: the changes are 39% off; 12 of 14 go the right way. This met our marks.", "Barriers have no measured values. Other dopants weren't checked, nor the effects of vacancies.", "VASP's r²SCAN+rVV10 differs by 1% on 6 barriers (of 228 meV per formula unit on average).", "In undoped crystals, on 24 barriers (of 409 meV per formula unit on average), the differences from the RPA are 3% for r²SCAN+rVV10, 4% for r²SCAN, 8% for PBEsol, 4% for LDA and 2% for HSE06.", "The free path is searched twice, the second time harder, and the lower sound one is kept. ", "Our DFT code warns that the Berry phases' mesh is coarse, but 2×2×4 k-points changed 7 polarisations by 0.2% at most.", "Another quasi-random arrangement of the dopants changed 12 uniform barriers by 4% on average, and 19 meV per formula unit at most."], "starting_state": {"r²SCAN+rVV10": {"a_A": 3.315, "c_A": 5.258, "c_over_a": 1.586, "mean_u": 0.386, "least_and_most_buckling_of_a_column_A": [0.5, 0.68], "volume_per_cation_site_A3": 25.03, "by_element": {"Ga": {"coordination": 4.0, "bond_A": 1.956, "bader_charge_e": 1.64}, "Sc": {"coordination": 4.0, "bond_A": 2.071, "bader_charge_e": 1.88}, "N": {"coordination": 3.9, "bond_A": 2.005, "bader_charge_e": -1.76}}, "mean_stress_in_the_plane_GPa": -4.4}, "gap_eV": {"r²SCAN+rVV10": 3.33, "HSE06": 4.14}}, "uniform_reversal": {"by the layered hexagonal structure": {"motion": "Each buckled layer flattens, and buckles the other way.", "barrier_meV_per_formula_unit": {"r²SCAN+rVV10": 292.8, "r²SCAN": 308.2, "PBEsol": 275.3, "LDA": 264.8, "HSE06": 303.5}, "polarisation_uC_per_cm2": {"r²SCAN+rVV10": 114.6, "r²SCAN": 115.6, "PBEsol": 115.0, "LDA": 115.3}, "steepest_slope_as_a_field_there_and_back_MV_per_cm": {"r²SCAN+rVV10": [22.6, 22.3], "r²SCAN": [23.6, 23.3], "PBEsol": [21.2, 21.0], "LDA": [20.8, 20.6]}, "reversed_state's_energy_meV_per_formula_unit": {"r²SCAN+rVV10": 1.1, "r²SCAN": 1.0, "PBEsol": 0.8, "LDA": 1.0}, "r²SCAN+rVV10": {"anions'_mean_travel_against_the_cations_A": 1.2, "effective_charge_of_an_anion_over_that_travel_e": -2.98, "images": {"charge_switched_uC_per_cm2": [0.0, 5.4, 15.4, 32.8, 57.0, 84.7, 114.4, 144.0, 171.8, 196.0, 213.5, 223.7, 229.2], "energy_meV_per_formula_unit": [0.0, 9.5, 40.1, 97.3, 180.5, 259.4, 292.1, 259.7, 181.0, 98.2, 41.2, 10.6, 1.1], "largest_force_left_eV_per_A": 0.03}}, "top": {"r²SCAN+rVV10": {"a_A": 3.315, "c_A": 4.824, "c_over_a": 1.455, "mean_u": 0.5, "least_and_most_buckling_of_a_column_A": [0.0, 0.01], "volume_per_cation_site_A3": 22.96, "by_element": {"Ga": {"coordination": 3.1, "bond_A": 1.857, "bader_charge_e": 1.67}, "Sc": {"coordination": 3.9, "bond_A": 2.033, "bader_charge_e": 1.86}, "N": {"coordination": 3.3, "bond_A": 1.929, "bader_charge_e": -1.76}}, "mean_stress_in_the_plane_GPa": -28.6}, "gap_eV": {"r²SCAN+rVV10": 1.93, "HSE06": 2.69}}}}, "lowest_free_path_found": {"search": "PET-MAD relaxed 10 paths, towards 1 reversed state. The one that was kept, by its r²SCAN+rVV10 top, began as the route by the layered hexagonal structure, taken by single columns. It has 22 high summits in PET-MAD, of which r²SCAN+rVV10 refined 1.", "barrier_meV_per_formula_unit": {"r²SCAN+rVV10": 78.6, "r²SCAN": 73.8, "PBEsol": 72.9, "LDA": 77.6, "HSE06": 70.9}, "r²SCAN+rVV10": {"barrier_eV_per_cell": 3.77, "barrier_over_the_lowest_uniform_one": 0.27, "columns_at_the_top": {"under a fifth of the way": 9, "on their way": 1, "over four fifths of the way": 14}}, "top": {"r²SCAN+rVV10": {"a_A": 3.315, "c_A": 5.353, "c_over_a": 1.615, "mean_u": 0.5231, "least_and_most_buckling_of_a_column_A": [-0.73, 0.71], "volume_per_cation_site_A3": 25.48, "by_element": {"Ga": {"coordination": 3.9, "bond_A": 1.946, "bader_charge_e": 1.64}, "Sc": {"coordination": 4.0, "bond_A": 2.069, "bader_charge_e": 1.88}, "N": {"coordination": 3.8, "bond_A": 1.998, "bader_charge_e": -1.76}}, "mean_stress_in_the_plane_GPa": -5.2}, "gap_eV": {"r²SCAN+rVV10": 2.85, "HSE06": 3.63}}}, "changes": {"from": "GaN with Sc on 50% of the cation sites, as a (0001) film at 0% biaxial strain", "the barrier to uniform reversal by the layered hexagonal structure, in meV per formula unit": {"r²SCAN+rVV10": 119.9, "r²SCAN": 119.5, "PBEsol": 117.5, "LDA": 118.5, "HSE06": 120.3, "methods_agree_on_the_sign": "yes"}, "the barrier on the lowest free path found, in meV per formula unit": {"r²SCAN+rVV10": 13.9, "r²SCAN": 9.2, "PBEsol": 12.6, "LDA": 18.4, "HSE06": 7.7, "methods_agree_on_the_sign": "yes"}, "the polarisation that reverses by the layered hexagonal structure, in μC/cm²": {"r²SCAN+rVV10": 13.9, "r²SCAN": 12.7, "PBEsol": 14.0, "LDA": 15.9, "methods_agree_on_the_sign": "yes"}}, "r²SCAN+rVV10_structure_at_the_top_by_the_layered_hexagonal_structure": {"cell_A": [[9.946, 0.0, 0.0], [0.0, 11.485, 0.0], [0.0, 0.0, 9.648]], "fractional_positions": {"Ga": "0.0055 0.0095 0.9617; 0.1597 0.2428 0.9713; 0.0010 0.0029 0.4778; 0.1611 0.2481 0.4722; 0.9895 0.1789 0.7150; 0.1527 0.4148 0.7216; 0.9993 0.6658 0.2119; 0.9877 0.4955 0.4647; 0.9933 0.6571 0.7274; 0.3421 0.1713 0.2189; 0.4899 0.4153 0.2209; 0.5094 0.2517 0.4795; 0.5126 0.9179 0.2169; 0.5140 0.9183 0.7255; 0.8334 0.2483 0.9907; 0.6833 0.0006 0.4735; 0.8311 0.2494 0.4570; 0.6732 0.1662 0.7310; 0.8299 0.4144 0.7206; 0.6641 0.4964 0.9770; 0.8406 0.9072 0.2153; 0.6677 0.4988 0.4689; 0.8326 0.7463 0.4721; 0.6713 0.6645 0.7239", "Sc": "0.9991 0.1589 0.2279; 0.1569 0.4062 0.2233; 0.9900 0.4904 0.9728; 0.1558 0.7600 0.9701; 0.1738 0.9266 0.2255; 0.1502 0.7517 0.4712; 0.1714 0.9271 0.7164; 0.3463 0.0078 0.9707; 0.5053 0.2563 0.9689; 0.3512 0.0111 0.4709; 0.3324 0.1767 0.7213; 0.5060 0.4208 0.7198; 0.3220 0.4953 0.9686; 0.5002 0.7455 0.9667; 0.3271 0.6662 0.2240; 0.3253 0.4904 0.4736; 0.5050 0.7529 0.4766; 0.3245 0.6680 0.7183; 0.6840 0.9981 0.9707; 0.6630 0.1604 0.2234; 0.8207 0.4186 0.2253; 0.8349 0.7457 0.9684; 0.6651 0.6663 0.2228; 0.8446 0.9153 0.7195", "N": "0.9934 0.9897 0.2271; 0.1768 0.2327 0.2326; 0.9946 0.1662 0.4634; 0.1456 0.4108 0.4556; 0.0056 0.0205 0.7128; 0.1496 0.2566 0.7109; 0.9953 0.1690 0.9797; 0.1579 0.4002 0.9892; 0.9918 0.5071 0.2077; 0.1542 0.7543 0.2242; 0.9850 0.6551 0.4764; 0.1701 0.9292 0.4707; 0.9923 0.4942 0.7305; 0.1469 0.7526 0.7170; 0.0018 0.6594 0.9632; 0.1684 0.9345 0.9715; 0.3591 0.0108 0.2237; 0.4953 0.2573 0.2100; 0.3378 0.1857 0.4884; 0.5083 0.4130 0.4883; 0.3529 0.0010 0.7189; 0.5162 0.2484 0.7378; 0.3260 0.1782 0.9519; 0.5014 0.4277 0.9523; 0.3302 0.4931 0.2252; 0.4936 0.7592 0.2236; 0.3262 0.6662 0.4756; 0.5232 0.9236 0.4773; 0.3151 0.4932 0.7171; 0.5103 0.7504 0.7193; 0.3225 0.6681 0.9664; 0.5121 0.9145 0.9650; 0.6803 0.9854 0.2129; 0.8316 0.2488 0.2293; 0.6682 0.1637 0.4618; 0.8280 0.4124 0.4632; 0.6732 0.0055 0.7313; 0.8274 0.2540 0.7180; 0.6754 0.1674 0.9911; 0.8156 0.4068 0.9829; 0.6447 0.4955 0.2325; 0.8419 0.7492 0.2100; 0.6746 0.6621 0.4572; 0.8418 0.9111 0.4842; 0.6795 0.5063 0.7132; 0.8325 0.7398 0.7307; 0.6664 0.6545 0.9890; 0.8584 0.9162 0.9514"}}, "run_times": ["one route's r²SCAN+rVV10 relaxations and elastic bands in our DFT code, with starts and steps from PET-MAD (96 atoms): 693 s on 8 vCPUs (AMD EPYC).", "a search for paths with PET-MAD, and its r²SCAN+rVV10 saddles in our DFT code, 2 runs (96 atoms): 3,969 to 4,043 s each on 16 vCPUs (AMD EPYC, Intel Xeon).", "r²SCAN+rVV10 single points in our DFT code, with a search for lower electronic states and Bader charges (96 atoms): 626 s on 16 vCPUs (AMD EPYC 9755).", "the phases, bands and saddle relaxed again in r²SCAN, in our DFT code, with steps from PET-MAD (96 atoms): 716 s on 8 vCPUs (AMD EPYC).", "r²SCAN single points in our DFT code, with a search for lower electronic states (96 atoms): 312 s on 16 vCPUs (AMD EPYC 9755).", "the phases, bands and saddle relaxed again in PBEsol, in our DFT code, with steps from PET-MAD (96 atoms): 935 s on 8 vCPUs (Intel Xeon).", "PBEsol single points in our DFT code, with a search for lower electronic states (96 atoms): 65 s on 16 vCPUs (AMD EPYC 9755).", "the phases, bands and saddle relaxed again in LDA, in our DFT code, with steps from PET-MAD (96 atoms): 2,430 s on 8 vCPUs (Intel Xeon).", "LDA single points in our DFT code, with a search for lower electronic states (96 atoms): 77 s on 16 vCPUs (Intel Xeon).", "HSE06 single points in our DFT code, with a search for lower electronic states (96 atoms): 33 s on one H100.", "r²SCAN+rVV10 single points in our DFT code, with a search for lower electronic states and Berry phases (96 atoms): 2,331 s on 16 vCPUs (Intel Xeon).", "r²SCAN single points in our DFT code, with a search for lower electronic states and Berry phases (96 atoms): 449 s on 16 vCPUs (Intel Xeon 6975P-C).", "PBEsol single points in our DFT code, with a search for lower electronic states and Berry phases (96 atoms): 216 s on 16 vCPUs (Intel Xeon).", "LDA single points in our DFT code, with a search for lower electronic states and Berry phases (96 atoms): 153 s on 16 vCPUs (AMD EPYC 9755)."]}